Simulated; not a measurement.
{"formula": "Pd", "space_group": "Im-3m", "property": "orbital make-up of the electronic states", "method": {"name": "r²SCAN, with Löwdin's projections of the states", "program": "our DFT code", "known_error": "In our tests on 61 crystals, our DFT code and VASP agreed within 0.05 eV on a centre and 1 point on a share nine times in ten, but another choice of orbitals often changes a share by 10 to 60% of itself, and typically moves a centre by 0.1 eV, or by 0.3 for an early metal's d and 0.7 for a metal's p."}, "notes": ["Our DFT code projects the states on free atoms' orbitals, made orthogonal by Löwdin's method, and our own script averages over energy, so counts and shares are approximate.", "A shell's centre is the mean energy of the middle 80% of its filled states, over all its element's atoms, and its marks are the means around their 10% and 90% points. Its count includes its share of the bonds, so a formally empty shell has one too.", "Energies are from the Fermi level, and states are counted down to −12 eV. A shell may have gaps between its marks, so its centre is a mean and needn't be a level. Weight in a distant band can pull a mark far out, and the centre too.", "Densities of states are of both spins, and are converged to about 5%, except beside narrow peaks and in dips. Those at the Fermi level are averaged over about 0.1 eV, so beside a steep edge they take in its tail.", "The rest of the states lies in shells that aren't named, such as most elements' outer s, or in no orbital, as between the atoms. Most metals' empty p shells aren't projected on, so their neighbours' counts and shares take in part of that weight."], "caution": "The crystal's structure or ground state is in some doubt; see the notes after the results.", "structure": {"cell": {"a": 3.11}, "sites": [["Pd", "2a", 0, 0, 0]], "relaxed_in": "r²SCAN", "starting_structure": "a calculated one from the Open Quantum Materials Database"}, "values": {"filled_shells": {"Pd 4d": {"electrons_per_atom": 9.3, "centre_eV": -2.45, "lower_mark_eV": -4.5, "upper_mark_eV": -0.6}}, "states_at_the_fermi_level_per_eV_per_atom": 1.23, "mean_states_per_eV_per_atom_in_ranges_from_the_fermi_level": {"−1.5 to 0 eV": 2.35, "−0.3 to 0 eV": 1.28, "0 to 0.3 eV": 1.17, "0 to 1.5 eV": 0.47}, "shares_at_the_fermi_level_percent": {"Pd 4d": 92, "the rest": 8}, "states_at_the_fermi_level_per_eV_per_atom_of_its_element": {"Pd 4d": 1.14}}, "ground_state": {"method": "r²SCAN", "program": "our DFT code", "energy_above_hull_meV_per_atom": 54, "magnetic_order": "none"}, "notes_on_the_results": {"notes": ["Within 1.5 eV of the Fermi level the density of states, per eV and atom and averaged over about 0.1 eV, is highest (3.52) at −0.80 eV. It stays above half of that from −1.63 to −0.53 eV, which reaches beyond those 1.5 eV. Within 1.5 eV of the Fermi level it is lowest (0.21) at +0.85 eV.", "The remaining notes are on the crystal's structure and ground state.", "Another structure of this formula, a measured one (COD 9008478) in space group Fm-3m, lies 54 meV per atom below the crystal."]}, "run_times": {"this_property": ["Our DFT code, r²SCAN single point with density of states (1 atom, 16×16×16 k-mesh, 30×30×30 k-mesh for the density of states): 5 s on 4 vCPUs (AMD EPYC)."]}}